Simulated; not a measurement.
{"formula": "Sr2CuZn3Ge4", "space_group": "P-4m2", "property": "relaxed structure and formation energy", "method": {"name": "r²SCAN", "program": "dft", "known_error": "On alloys and other crystals with few anions or none in our tests, it missed measured formation enthalpies by 0.05 eV per atom and volumes by 1.5% on average. Its competing phases and elements may have used any of our builds. Put on one zero, their energies agreed within 0.13 meV per atom in nine of ten, but about one magnetic run in fifty ended in another state."}, "notes": ["A learned potential took the relaxation's first steps, and DFT finished it. No distortion of lower symmetry was looked for, except any that an order of spins or orbitals brings, so the crystal may be unstable against one.", "The hull is built from a list of measured and predicted phases of these elements, in the same method. Most of those were relaxed by a learned potential and then loosely by DFT, which in a few left the potential's cell as it was.", "In our tests the cohesive energies of 22 transition metals missed by 0.4 eV per atom on average, and a compound carries its elements' errors in proportion.", "The states at the Fermi level are averaged over about 0.1 eV.", "A label such as Zn1 counts that element's sites, in the structure's order.", "The formation energy is relative to fcc Sr (ferromagnetic in r²SCAN, unlike the real metal; the moments lower that metal by about 8 meV per Sr atom), fcc Cu, hcp Zn and diamond Ge.", "Our list of phases has no other structure of this formula, so none was compared."], "values": {"formation_energy_eV_per_atom": -0.395, "energy_above_hull_meV_per_atom": 28, "cohesive_energy_eV_per_atom": 3.14, "band_gap_eV": 0.0, "states_at_fermi_level_per_eV_per_atom": 0.27, "unenhanced_sommerfeld_coefficient_mJ_per_K2_per_mol_of_atoms": 0.63, "density_g_per_cm3": 6.11, "volume_Å3_per_atom": 19.72, "magnetic_order": "none", "dimensions_of_bonding": 3, "is_polar": false, "nearest_neighbours_Å": {"Zn–Ge": 2.49, "Cu–Ge": 2.55, "Sr–Ge": 3.29}, "neighbours": {"Sr": "8 Ge (4 at 3.29 and 4 at 3.47 Å), 6 Zn (4 at 3.30 and 2 at 3.36 Å) and 2 Cu at 3.36 Å [1 more Ge at 3.93 Å]", "Cu": "4 Ge at 2.55 Å, 4 Zn at 3.05 Å and 4 Sr at 3.36 Å", "Zn1": "4 Ge at 2.55 Å, 4 Cu at 3.05 Å and 4 Sr at 3.36 Å", "Zn2": "5 Ge (1 at 2.49 and 4 at 2.60 Å) and 4 Sr at 3.30 Å", "Ge1 and Ge2": "4 Zn at 2.60 Å, 4 Ge at 3.05 Å and 4 Sr at 3.47 Å [distorted cuboctahedron]", "Ge3": "3 Zn (1 at 2.49 and 2 at 2.55 Å), 2 Cu at 2.55 Å and 4 Sr at 3.29 Å [1 more Sr at 3.93 Å]"}, "lowest_mixture_of_other_formulas": [{"formula": "SrZn2Ge2", "space_group": "I4/mmm", "share_of_atoms": 0.5, "formation_energy_eV_per_atom": -0.42, "structure_is_from": "the Materials Project"}, {"formula": "SrCuZnGe2", "space_group": "I-4m2", "share_of_atoms": 0.5, "formation_energy_eV_per_atom": -0.426, "structure_is_from": "OQMD"}], "energy_above_that_mixture_meV_per_atom": 28}, "structure": {"cell": {"a": 4.315, "c": 10.593}, "sites": [["Sr", "2g", 0, 0.5, 0.2436], ["Cu", "1a", 0, 0, 0], ["Zn", "1b", 0.5, 0.5, 0], ["Zn", "2g", 0, 0.5, 0.6374], ["Ge", "1c", 0.5, 0.5, 0.5], ["Ge", "1d", 0, 0, 0.5], ["Ge", "2g", 0, 0.5, 0.8725]], "relaxed_in": "r²SCAN", "before_relaxation": {"source": "a calculated one from the Alexandria database", "space_group": "P-4m2", "cell": {"a": 4.388, "c": 10.613}, "sites": [["Sr", "2g", 0, 0.5, 0.2422], ["Cu", "1a", 0, 0, 0], ["Zn", "1b", 0.5, 0.5, 0], ["Zn", "2g", 0, 0.5, 0.6371], ["Ge", "1c", 0.5, 0.5, 0.5], ["Ge", "1d", 0, 0, 0.5], ["Ge", "2g", 0, 0.5, 0.8737]]}}, "notes_on_the_results": {"notes": ["No lower state came from starting with parallel spins."]}, "run_times": {"relaxation_and_ground_state": ["The learned potential PET-MAD, first guess at the structure, which DFT may not use (10 atoms): 16 s on 4 vCPUs (AMD EPYC).", "r²SCAN single point, 5 runs (10 atoms): from 11 s (192 k-points, light settings) to 22 s (192 k-points, spin-polarised, light settings) on 4 vCPUs (AMD EPYC), summing to 92 s.", "r²SCAN relaxation (10 atoms, 196 k-points, 4 steps): 24 s on 4 vCPUs (AMD EPYC).", "r²SCAN single point with band energies (10 atoms, 256 k-points, bands at 115 k-points): 14 s on 16 vCPUs (AMD EPYC).", "Together these used 13 vCPU-minutes."]}}